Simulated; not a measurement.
{"formula": "Y2RhSn2", "space_group": "C2/m", "property": "Mössbauer parameters", "of": {"nucleus": "119Sn"}, "method": {"name": "r²SCAN", "program": "dft", "known_error": "In our tests its isomer shifts missed 27 measured ones by 0.12 mm/s on average, and its splittings were typically a quarter off, and too large for tin(II)."}, "notes": ["The parameters are for atoms at rest. Velocities are for the γ ray of 23.87 keV. The splitting has the sign of eQVzz, for the excited level's tabulated quadrupole moment Q of −132 mb (Stone, IAEA, INDC(NDS)-0833, 2021). A site's number counts its element's sites in the structure's order.", "The isomer shift is against CaSnO₃ or SnO₂, from the density at the nucleus by a straight line that is fitted to the measured shifts of 27 sites. How well it ranks similar crystals hasn't been tested.", "Spin–orbit coupling is left out, which can move the gradients at and beside Sn. In our tests it moved some heavy elements' by next to nothing, and Bi's in Bi₂Se₃ by over half."], "structure": {"cell": {"a": 10.936, "b": 4.492, "c": 10.914, "beta": 116.15}, "sites": [["Y", "4i", -0.001, 0, 0.1693], ["Y", "4i", 0.1859, 0, 0.6247], ["Rh", "4i", 0.2776, 0, 0.1693], ["Sn", "4i", 0.3448, 0, 0.9477], ["Sn", "4i", 0.4716, 0, 0.618]], "relaxed_in": "r²SCAN", "starting_structure": "a calculated one from the Alexandria database"}, "values": {"sites": {"Sn1": {"isomer_shift_mm_per_s": 1.74, "quadrupole_splitting_mm_per_s": -1.52, "Vzz_1e21_V_per_m2": 17.8, "asymmetry": 0.44, "Vzz_axis": "at 76° to its shortest bond (to Rh)"}, "Sn2": {"isomer_shift_mm_per_s": 1.78, "quadrupole_splitting_mm_per_s": -1.29, "Vzz_1e21_V_per_m2": 15.5, "asymmetry": 0.16, "Vzz_axis": "along c (towards a neighbouring Sn)"}}, "mean_isomer_shift_mm_per_s": 1.76}, "ground_state": {"method": "r²SCAN", "program": "dft", "energy_above_hull_meV_per_atom": 0, "magnetic_order": "none"}, "notes_on_the_results": {"notes": ["By Löwdin's projections, Sn1's valence shell holds 1.35 s and 2.95 p electrons, of which the p orbital along the axis of Vzz holds 0.86 electrons, and the two across it 1.05 each on average; Sn2's valence shell holds 1.34 s and 3.18 p electrons, of which the p orbital along the axis of Vzz holds 0.89 electrons, and the two across it 1.14 each on average. These counts move charge from anions to cations, so they compare only between sites with like neighbours, and to about 0.03 electron. In our tests such counts followed large changes of a gradient, but not always those of about 10%. In a few test crystals an s electron was worth about +3.6 mm/s of shift, and a p electron −0.4."]}, "run_times": {"this_property": ["r²SCAN single point with electric field gradients, 2 runs (10 atoms): 27 s (960 k-points) and 33 s (1,620 k-points) on 16 vCPUs (AMD EPYC).", "r²SCAN single point (10 atoms, 450 k-points): 22 s on 16 vCPUs (AMD EPYC).", "Together these used 22 vCPU-minutes."]}}